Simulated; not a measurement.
{"formula": "C22H16Cl2N6O4", "space_group": "P-1", "property": "relaxed structure and formation energy", "method": {"name": "r²SCAN+rVV10", "program": "dft", "known_error": "On molecular and organic crystals with hydrogen in our tests, none with a Hubbard U, it put 14 formation energies 0.1 eV per atom below their measured enthalpies, and made volumes 5% too small, on average. Its competing phases and elements may have used any of our builds. Put on one zero, their energies agreed within 0.13 meV per atom in nine of ten, but about one magnetic run in fifty ended in another state."}, "notes": ["The hull is built from a list of measured and predicted phases of these elements, in the same method. Most of those were relaxed by a learned potential and then loosely by DFT, which in a few left the potential's cell as it was.", "The formation energy leaves out zero-point energy, which matters with so much hydrogen.", "The cohesive energy is relative to free atoms, and not to free molecules.", "An organic compound can lie far above the hull and still keep, since its bonds change only over high barriers.", "The groups are judged by their atoms' distances, and leave out bonds to metals.", "A label such as C1 counts that element's sites, in the structure's order.", "The formation energy is relative to graphite, H₂ molecules, O₂ molecules, N₂ molecules and Cl₂ molecules.", "Our list of phases has no other structure of this formula, so none was compared."], "caution": "Some of these results are doubtful; see the notes after them.", "values": {"formation_energy_eV_per_atom": -0.097, "energy_above_hull_meV_per_atom": 348, "cohesive_energy_eV_per_atom": 5.09, "band_gap_eV": 1.54, "gap_is_direct": false, "least_direct_gap_eV": 1.66, "density_g_per_cm3": 1.58, "volume_Å3_per_atom": 10.47, "magnetic_order": "none", "covalent_groups_of_non_metals_per_formula_unit": {"C6H2Cl2O4": 1, "C6H4N2": 2, "C2H3N": 2}, "dimensions_of_bonding": 0, "is_polar": false, "nearest_neighbours_Å": {"H–O": 1.06, "C–H": 1.08, "C–N": 1.15, "C–O": 1.23, "C–C": 1.37, "C–Cl": 1.72}, "neighbours": {"C1 and C3": "1 O at 1.23 to 1.30 Å and 2 C at 1.37 to 1.51 Å", "C2": "2 C at 1.37 and 1.44 Å (121° apart) and 1 Cl at 1.72 Å", "C4 and C6": "1 H at 1.08 Å and 2 C at 1.39 to 1.40 Å (C–C–C 118 to 119°)", "C5 and C9": "1 N at 1.15 to 1.16 Å and 1 C at 1.42 to 1.44 Å (N–C–C 179 to 180°)", "C7": "3 H at 1.09 Å and 1 C at 1.44 Å", "C8": "3 C (2 at 1.40 and 1 at 1.42 Å)", "C10 and C11": "1 H at 1.08 Å, 1 N at 1.33 to 1.34 Å and 1 C at 1.39 to 1.40 Å (N–C–C 122 to 123°)", "H1, H2, H3, H4, H5, H7 and H8": "1 C at 1.08 to 1.09 Å", "H6": "1 O at 1.06 Å, facing 1 N at 1.55 Å (O–H···N 158°)", "O1": "1 C at 1.23 Å", "O2": "1 H at 1.06 Å and 1 C at 1.30 Å", "N1 and N2": "1 C at 1.15 to 1.16 Å", "N3": "2 C at 1.33 and 1.34 Å (119° apart)", "Cl": "1 C at 1.72 Å"}, "lowest_mixture_of_other_formulas": [{"formula": "C", "share_of_atoms": 0.41}, {"formula": "NH4Cl", "space_group": "P-43m", "share_of_atoms": 0.24, "formation_energy_eV_per_atom": -0.706, "structure_is_from": "the Materials Project"}, {"formula": "NH4HCO3", "space_group": "Pccn", "share_of_atoms": 0.2, "formation_energy_eV_per_atom": -0.965, "structure_is_from": "the Materials Project"}, {"formula": "NH4CH2O2N", "space_group": "Ibam", "share_of_atoms": 0.11, "formation_energy_eV_per_atom": -0.731, "structure_is_from": "the Materials Project"}, {"formula": "N2", "space_group": "P4_2/mnm", "share_of_atoms": 0.04, "formation_energy_eV_per_atom": -0.047, "structure_is_from": "the Materials Project"}], "energy_above_that_mixture_meV_per_atom": 348}, "structure": {"cell": {"a": 3.742, "b": 10.765, "c": 13.521, "alpha": 105.92, "beta": 90.2, "gamma": 92.1}, "sites": [["C", "2i", 0.0693, 0.369, 0.4989], ["C", "2i", 0.1226, 0.5504, 0.417], ["C", "2i", 0.1924, 0.4252, 0.4132], ["C", "2i", 0.1945, 0.1304, 0.7625], ["C", "2i", 0.2252, 0.1043, 0.9371], ["C", "2i", 0.2436, 0.0771, 0.6581], ["C", "2i", 0.2933, 0.6005, 0.8877], ["C", "2i", 0.2698, 0.0557, 0.8292], ["C", "2i", 0.2889, 0.6246, 0.998], ["C", "2i", 0.3697, 0.9531, 0.6244], ["C", "2i", 0.3923, 0.931, 0.7888], ["H", "2i", 0.1491, 0.6756, 0.8661], ["H", "2i", 0.0988, 0.227, 0.7929], ["H", "2i", 0.1667, 0.5059, 0.8519], ["H", "2i", 0.1866, 0.1323, 0.6042], ["H", "2i", 0.4142, 0.9069, 0.5438], ["H", "2i", 0.415, 0.2564, 0.3429], ["H", "2i", 0.4557, 0.8714, 0.8389], ["H", "2i", 0.5669, 0.6014, 0.861], ["O", "2i", 0.1389, 0.2565, 0.4921], ["O", "2i", 0.3638, 0.3508, 0.3379], ["N", "2i", 0.1883, 0.1425, 0.0249], ["N", "2i", 0.2839, 0.6437, 0.0863], ["N", "2i", 0.4428, 0.8819, 0.6885], ["Cl", "2i", 0.2551, 0.6156, 0.32]], "relaxed_in": "r²SCAN+rVV10", "before_relaxation": {"source": "a measured one from the Crystallography Open Database", "space_group": "P-1", "cell": {"a": 3.913, "b": 10.894, "c": 13.597, "alpha": 105.3, "beta": 90.01, "gamma": 90.85}, "sites": [["C", "2i", 0.0708, 0.3703, 0.4984], ["C", "2i", 0.1211, 0.5498, 0.4181], ["C", "2i", 0.1924, 0.4273, 0.414], ["C", "2i", 0.1973, 0.1281, 0.7618], ["C", "2i", 0.2324, 0.1022, 0.9362], ["C", "2i", 0.2431, 0.0753, 0.6581], ["C", "2i", 0.2586, 0.5999, 0.8858], ["C", "2i", 0.2725, 0.0539, 0.8276], ["C", "2i", 0.2753, 0.6263, 0.9961], ["C", "2i", 0.364, 0.9524, 0.6248], ["C", "2i", 0.3922, 0.9307, 0.788], ["H", "2i", 0.0933, 0.6564, 0.8668], ["H", "2i", 0.1169, 0.2124, 0.7871], ["H", "2i", 0.1869, 0.5111, 0.8568], ["H", "2i", 0.1922, 0.1227, 0.6106], ["H", "2i", 0.3956, 0.9171, 0.5537], ["H", "2i", 0.404, 0.274, 0.348], ["H", "2i", 0.4423, 0.8805, 0.8335], ["H", "2i", 0.4846, 0.6143, 0.8594], ["O", "2i", 0.1404, 0.2597, 0.4918], ["O", "2i", 0.3643, 0.3533, 0.3394], ["N", "2i", 0.2005, 0.1389, 0.0223], ["N", "2i", 0.2867, 0.6472, 0.0826], ["N", "2i", 0.4384, 0.8813, 0.6884], ["Cl", "2i", 0.2515, 0.6163, 0.3225]]}}, "measured": ["Measured at 180 K: a = 3.913 Å, b = 10.894 Å, c = 13.597 Å, α = 105.30°, β = 90.01° and γ = 90.85° (Gotoh and Ishida, Acta Crystallographica E, 2009; COD 2223477). The relaxed volume is 6.4% smaller. In the measured cell, the relaxed fractional coordinates put every atom but H within 0.14 Å of its measured place, and every H within 0.36 Å. A measured place of H is often rough, above all where it was found with X-rays, which hardly see H and put it too near the atom that it is bonded to."], "notes_on_the_results": {"notes": ["DFT reaches this structure both by itself and after a learned potential has taken the relaxation's first steps. No distortion of lower symmetry was looked for, except any that an order of spins or orbitals brings, so the crystal may be unstable against one.", "Its volume ends 6% smaller than in the measured structure from which it began. The calculation leaves out thermal and zero-point expansion.", "The strongest bonds, judged by their lengths, form separate C₆H₂O₄Cl₂, C₆H₄N₂ and C₂H₃N groups, and the shortest contact between those is H–N at 1.55 Å. Between atoms other than H it is O–N at 2.56 Å.", "No moments survive from a start with parallel spins.", "The band gap is indirect, from a point near k = (0.36, 0.03, −0.49) to Γ. The least direct gap lies at a point near k = (0.2, 0, −0.44). Here k is in the reciprocal axes of the conventional cell.", "In our tests on crystals of molecules, so narrow a gap in r²SCAN+rVV10 was typically 25 to 40% narrower than HSE06's, which may itself be too narrow."]}, "run_times": {"relaxation_and_ground_state": ["The learned potential PET-MAD, first guess at the structure, which DFT may not use (50 atoms): 55 s on 4 vCPUs (AMD EPYC).", "r²SCAN+rVV10 single point, 2 runs (50 atoms, 20 k-points, spin-polarised): 10 to 11 s each on 16 vCPUs (AMD EPYC).", "r²SCAN+rVV10 relaxation, 5 runs (50 atoms): from 10 s (20 k-points, 2 steps) to 30 s (20 k-points, 15 steps) on 16 vCPUs (AMD EPYC), summing to 86 s.", "r²SCAN+rVV10 single point with band energies, 2 runs (50 atoms, 20 k-points): 13 s (bands at 91 k-points) and 15 s (bands at 61 k-points) on 16 vCPUs.", "Together these used 40 vCPU-minutes."]}}